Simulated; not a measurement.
{"formula": "In1.75Gd0.25O3", "space_group": "Ia-3", "property": "random alloy", "of": {"alloy": "(In1-xGdx)2O3", "x": 0.125}, "method": {"name": "r²SCAN on a special quasirandom cell of 40 atoms, at 0 K and without the entropy of mixing; the gap is HSE06's without spin–orbit coupling, from that cell's highest filled level to its lowest empty one", "program": "The DFT code, and icet 4.0 for the arrangement", "known_error": "In our tests on 31 oxides and halides of Zn, Cd, Ga, In, Ge, Sn or Sb, HSE06's gap was nearly always narrower than the measured one, by 0.55 eV on average."}, "notes": ["The gap is that of one small arrangement, whose outermost levels may lie on a few atoms, so it can differ in a larger cell.", "r²SCAN can choose the wrong magnetic order for an end member, or give one to a crystal that really has none.", "The cell holds only 2 Gd atoms, so it is a rough stand-in for a random alloy.", "The distances are means over each shared site's 6 nearest atoms.", "Gd could take 2 kinds of site, and which it prefers wasn't sought.", "Our list of phases has no other structure of this formula, so none was compared."], "values": {"band_gap_eV": 2.85, "mixing_energy_meV_per_atom": 21.0, "interaction_parameter_eV_per_shared_site": 0.48, "formation_energy_eV_per_atom": -2.064, "net_spin_moment_μB_per_atom": 0.0, "mean_sizes_of_spin_moments_in_atomic_spheres_μB": {"Gd": 6.83}, "density_g_per_cm3": 7.13, "volume_Å3_per_atom": 13.44, "volume_above_vegards_law_percent": 0.2, "mean_nearest_neighbour_distances_Å": {"In–O": 2.2, "Gd–O": 2.3}}, "structure": {"cell": {"a": 10.244}, "sites": [[{"In": 0.875, "Gd": 0.125}, "8a", 0, 0, 0], [{"In": 0.875, "Gd": 0.125}, "24d", 0.2831, 0, 0.25], ["O", "48e", 0.0966, 0.1413, 0.632]], "relaxed_in": "r²SCAN", "starting_structure": "one between the relaxed In2O3 and Gd2O3, both begun in the structure of In2O3, which is a measured one from the Crystallography Open Database"}, "ground_state": {"method": "r²SCAN", "program": "dft", "energy_above_hull_meV_per_atom": 21}, "notes_on_the_results": {"notes": ["The cell's spins were started in the ferrimagnetic order that was found for Gd2O3. No other start was tried, so a lower state may exist, and a real alloy's spins may be disordered. The mixing energy is taken from each end member's own lowest state, which for In2O3 has no moments.", "The structure is the supercell's average, in In2O3's symmetry, and the atoms lie up to 0.13 Å from its sites. A learned potential took the relaxation's first steps, and DFT finished it.", "The formation energy is relative to tetragonal In, ferromagnetic hcp Gd and O₂ molecules."]}, "run_times": {"this_property": ["The learned potential PET-MAD, first guess at the structure, which DFT may not use (40 atoms): 16 s on 4 vCPUs (Intel Xeon).", "r²SCAN single point, 2 runs (40 atoms, spin-polarised): 43 s (3×3×3 k-mesh) and 53 s (16 k-points, light settings) on 4 vCPUs.", "r²SCAN single point (40 atoms, 5×5×5 k-mesh): 3 s on one H100 GPU.", "r²SCAN single point, 65 runs (spin-polarised): from 22 s (40 atoms, 3×3×3 k-mesh, light settings) to 7.7 min (40 atoms, 96 k-points) on 16 vCPUs, summing to 1.7 h.", "r²SCAN relaxation (40 atoms, 3×3×3 k-mesh, 6 steps): 6 s on one H100 GPU.", "r²SCAN relaxation, 4 runs (40 atoms, spin-polarised): from 91 s (3×3×3 k-mesh, 2 steps) to 3.7 min (3×3×3 k-mesh, 5 steps) on 16 vCPUs, summing to 11 min.", "r²SCAN single point with band energies (40 atoms, 3×3×3 k-mesh, bands at 25 k-points): 3 s on one H100 GPU.", "r²SCAN single point with band energies (40 atoms, 3×3×3 k-mesh, bands at 2 k-points): 14 s on 4 vCPUs (Intel Xeon 6975P-C).", "r²SCAN single point with band energies, 4 runs (40 atoms, spin-polarised): from 3.6 min (4×4×4 k-mesh, bands at 22 k-points) to 10 min (96 k-points, bands at 42 k-points) on 16 vCPUs (AMD EPYC), summing to 28 min.", "The learned potential PET-OMat, first guess at the structure, which DFT may not use (40 atoms): 8 s on 4 vCPUs (Intel Xeon).", "The learned potential PET-OMat, relaxations of the shaken end members, with the choice of their supercell (40 atoms): 20 s on 4 vCPUs (Intel Xeon).", "icet and the learned potential PET-OMat, search for a special quasirandom structure, and its relaxation to start DFT from (40 atoms): 27 s on 4 vCPUs (Intel Xeon).", "HSE06 single point with band energies (40 atoms, 18 k-points, bands at 1 k-point, spin-polarised): 13 min on 32 vCPUs (AMD EPYC).", "Together these used 45 vCPU-hours and 11 s of an H100.", "Its runs, timed or not, include those on its pure end members."]}}